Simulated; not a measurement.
{"formula": "YHI", "space_group": "R-3m", "property": "band gap", "method": {"name": "HSE06, without phonons or spin–orbit coupling, but for the values that name the coupling", "program": "dft", "known_error": "In our tests HSE06 closed several narrow gaps, of up to 0.3 eV, and an optical one of 0.75 eV. A zero can also be false where the real crystal has a lower symmetry."}, "notes": ["The calculation keeps the crystal's symmetry, so it could miss a gap that needs orbitals or charges to order, or atoms to pair."], "values": {"band_gap_eV": 0.0, "band_gap_with_spin_orbit_eV": 0.0}, "structure": {"cell": {"a": 3.943, "c": 31}, "sites": [["Y", "6c", 0, 0, 0.124], ["H", "6c", 0, 0, 0.1948], ["I", "6c", 0, 0, 0.3902]], "relaxed_in": "r²SCAN+rVV10", "starting_structure": "a calculated one from the Alexandria database"}, "ground_state": {"method": "r²SCAN+rVV10", "program": "dft", "energy_above_hull_meV_per_atom": 0, "band_gap_eV": 0.0, "band_gap_with_spin_orbit_eV": 0.0, "magnetic_order": "none"}, "notes_on_the_results": {"notes": ["The valence and conduction bands overlap, by at least 0.25 eV.", "When HSE06 is made self-consistent with spin–orbit coupling, any gap is still under 0.05 eV."]}, "run_times": {"this_property": ["HSE06 single point with band energies (6 atoms, 98 k-points, bands at 6 k-points): 25 s on 16 vCPUs (Intel Xeon).", "HSE06+SOC single point with band energies (6 atoms, 98 k-points, bands at 1 k-point): 1.7 min on 16 vCPUs (Intel Xeon).", "Together these used 33 vCPU-minutes."]}}